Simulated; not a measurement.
{"formula": "Cs3RbAu2Bi2", "space_group": "Pm", "property": "band gap", "method": {"name": "HSE06, without phonons or spin–orbit coupling, but for the values that name the coupling", "program": "dft", "known_error": "In our tests on 150 semiconductors to which it gave 1 to 4 eV, HSE06 missed the measured gap by 0.3 eV on average, and was up to about 1 eV too narrow in ionic ones."}, "notes": ["The change that spin–orbit coupling makes to the gap is from HSE06 made self-consistent with it.", "In our tests on 16 gaps under 4 eV, HSE06 with the coupling was 0.2 eV narrower than measured on average, and it can be 1 eV narrower in an ionic crystal."], "caution": "The crystal's structure or ground state is in some doubt; see the notes after the results.", "structure": {"cell": {"a": 6.648, "b": 7.211, "c": 7.422, "beta": 110.99}, "sites": [["Cs", "1a", 0, 0, 0], ["Cs", "1a", 0.3528, 0, 0.6833], ["Cs", "1b", 0.0241, 0.5, 0.2719], ["Rb", "1b", 0.6793, 0.5, 0.5898], ["Au", "2c", 0.5082, 0.251, 0.1429], ["Bi", "1a", 0.7494, 0, 0.4089], ["Bi", "1b", 0.2841, 0.5, 0.865]], "relaxed_in": "r²SCAN+rVV10", "starting_structure": "a calculated one from the Open Quantum Materials Database"}, "values": {"band_gap_eV": 1.39, "gap_type": "direct", "valence_top_at": "Γ", "conduction_bottom_at": "Γ", "least_direct_gap_eV": 1.39, "band_gap_with_spin_orbit_eV": 1.32, "gap_type_with_spin_orbit": "indirect", "least_direct_gap_with_spin_orbit_eV": 1.41}, "ground_state": {"method": "r²SCAN+rVV10", "program": "dft", "energy_above_hull_meV_per_atom": 0, "band_gap_eV": 1.15, "band_gap_with_spin_orbit_eV": 1.14, "magnetic_order": "none"}, "notes_on_the_results": {"notes": ["The remaining notes are on the crystal's structure and ground state.", "The crystal's relaxation moved far from the starting structure."]}, "run_times": {"this_property": ["HSE06 single point with band energies (8 atoms, 48 k-points, bands at 5 k-points): 51 s on 16 vCPUs (Intel Xeon).", "HSE06 single point with band energies (8 atoms, 20 k-points, bands at 2 k-points): 41 s on 16 vCPUs (Intel Xeon).", "HSE06+SOC single point with band energies (8 atoms, 20 k-points, bands at 2 k-points): 6.3 min on 16 vCPUs (Intel Xeon).", "Together these used 2.1 vCPU-hours."]}}